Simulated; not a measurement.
{"property": "formation energy and charge levels of a defect in a 2D semiconductor or insulator", "host": "monolayer WSe₂ (2H) under 4% biaxial tension", "formula": "WSe2", "defect": "H on a site of Se", "symbol": "H_Se", "series": ["Atoms on a site of Se, in monolayer WSe₂ under 4% biaxial tension, with what is put in changing", "H_Se in monolayer WSe₂, with the biaxial strain changing"], "method": "Plane-wave PAW DFT in our DFT code, on a free-standing monolayer that repeats only in its plane, with no symmetry and no vibrations. r²SCAN+rVV10 made 85 rough relaxations in a cell of 48 sites at one k-point, from different sites, remade bonds, random moves and net spins, and from the lowest neutral shapes among 120 relaxations in a learned potential. The search had no starts from the learned potential PET-MAD. In 3,051 other cases its starts gave a neutral form over 0.1 eV (4% of a typical gap) below the other first starts' in 1.0%, and such a form of another defect in 2.4%. That test covered only neutral states. r²SCAN+rVV10 relaxed the lowest few at each charge in the main cell of 108 sites at Γ, and HSE06, which has no dispersion here, relaxed the lowest few of those, and each charge's shape at the next. r²SCAN+rVV10 also tried HSE06's lowest. rev-vdW-DF2 relaxed only r²SCAN+rVV10's lowest, or failing that HSE06's. Each of these three functionals has its own lattice, which is strained and held. Forces were brought under 0.025 eV/Å. The charges from −2 to +2 were tried. The screened hybrid is a single point on HSE06's structure. It is r²SCAN with a share of exact exchange that follows the sheet's calculated screening, from 6% at short range to 100% at long range. Spin–orbit coupling is only in the values that name it, which are single points with any moment along the normal. Each listed charge's lowest state in the main cell was tested by our DFT code's search for lower electronic states. A charged cell is corrected to a lone defect by our own form of the dielectric-slab correction (after Komsa and others, Phys. Rev. X 4, 031044), with r²SCAN+rVV10's static polarisabilities and the far atoms' potentials.", "lab_check_and_known_error": "This kind missed its lab check for levels, sites and ionisation energies, and passed it for the type of doping. The levels were measured by tunnelling in Mo and W dichalcogenides on substrates, while these sheets are free, and are themselves uncertain by 0.1 to 0.35 eV. With spin–orbit shifts added, HSE06's one-electron levels missed 21 measured depths by 0.30 eV on average (14% of the gap, against a mark of 10%), mostly by being shallower, and ordered 87% of clearly different pairs rightly. Its charge transition levels missed 12 by 0.29 eV (15%), the screened hybrid's by 0.27 (14%), and both ordered only 55% rightly. HSE06 had the measured type of doping in 24 of 26 cases, and the site, shape or spin in 10 of 14, some of them measured on thicker crystals, and two hosts' ionisation energies missed by 3% on average. Before doubtful measurements were set aside those were 25 of 29, 10 of 15 and, for three hosts, 6%. No formation energy was checked against a measurement. In r²SCAN+rVV10, and mostly in Mo and W dichalcogenides, a cell about twice as large moved formation energies and levels by 0.02 eV on average (under 1% of the mean energy or gap), though a shallow carrier's can move by 0.2. In that functional VASP repeated 49 formation energies to 0.02 eV on average (0.7% of their mean size), and 99 levels to under 0.01 eV (0.3% of the gap). In 59 cases from across this kind, a search with three times the starts found an HSE06 state that was over 0.1 eV lower (4% of a typical gap) at 10 of 195 charges, by up to 0.85 eV, though at none in a Mo or W dichalcogenide.", "definitions": "A defect counts as named while its guests stay near their sites and no other atom leaves its own by most of a bond. Other defects of the same atoms, such as swaps, weren't searched in full. Charge transition levels are thermodynamic, between the lowest shapes and spins found at each charge, and include the weakly screened energy of charging a sheet in vacuum. Of the band gaps, only the screened hybrid's and G₀W₀'s have that energy too, so a level just beyond another method's edge (a negative depth) can be inside a free sheet's gap. The screened hybrid's depths can be a few tenths of an eV too large, as its gap is mostly wider than G₀W₀'s and lacks spin–orbit coupling. A substrate or a dielectric would narrow the gap, and make donors and acceptors shallower. A carrier spreads over the cell if its mean weight on the outer half of the atoms is over 60% of that on all. A charge that is only such a carrier isn't counted, and a method that doesn't hold a charge has no value for its levels. A defect that is positive at mid-gap acts as a donor, and one that is negative as an acceptor, while a neutral one may still be a deep trap. There two charges are given where a level lies within 0.1 eV, and a neutral defect's spread carrier counts as given up. The screening length is 2π times the in-plane polarisability. One-electron levels are Kohn–Sham eigenvalues above that method's valence band, aligned by the far atoms with no charge correction. They're among the ten bands on either side of the last filled one, less those that spread over the cell. Without spin or spin–orbit coupling each holds two electrons. HSE06's solid reservoirs have r²SCAN+rVV10's cells, which are scaled to its own minimum unless they hold layers, chains or molecules. In a limit that is rich in one of the host's elements, the monolayer sets the other's, and no further compound is considered. A method in which the monolayer is unstable against its elements has no such limits. Heights count from the bent sheet, and nearest atoms are in Å from the defect's middle, with z along the normal. Moments are Hirshfeld's. A small v is a vacancy.", "notes": ["At the charge +2, r²SCAN+rVV10 didn't hold a further hole at the defect.", "At the charge -2, HSE06 didn't hold a further electron at the defect.", "In HSE06 the charge -1 is stable over less than 0.15 eV, which is within the method's error."], "host_values": {"lattice_constants_Å": {"HSE06": [3.419], "r²SCAN+rVV10": [3.431], "rev-vdW-DF2": [3.437]}, "bonds_in_HSE06_Å": {"W–Se": [2.55]}, "band_gap_eV": {"HSE06": 1.49, "screened hybrid": 1.95, "r²SCAN+rVV10": 1.12, "rev-vdW-DF2": 1.09, "r²SCAN+rVV10 with spin–orbit coupling": 0.96}, "valence_band_from_the_vacuum_eV": {"HSE06": -5.59, "screened hybrid": -5.85, "r²SCAN+rVV10": -5.4, "rev-vdW-DF2": -5.42, "r²SCAN+rVV10 with spin–orbit coupling": -5.26}, "static_screening_length_in_r²SCAN+rVV10_Å": 47.7, "formation_energy_eV_per_formula_unit": {"HSE06": -1.8, "r²SCAN+rVV10": -1.48, "rev-vdW-DF2": -1.35}}, "formation_energy_when_neutral_eV": {"from H₂ gas and solid Se (P3_121)": {"HSE06": 3.07, "r²SCAN+rVV10": 3.06, "rev-vdW-DF2": 2.97}, "on the two limits": "They are lower bounds, since a guest's own compounds with the host's elements may form first, which can raise them by several eV.", "W-rich, with H from H₂ gas": {"HSE06": 2.17, "r²SCAN+rVV10": 2.32, "rev-vdW-DF2": 2.29}, "Se-rich, with H from H₂ gas": {"HSE06": 3.07, "r²SCAN+rVV10": 3.06, "rev-vdW-DF2": 2.97}}, "charge_with_the_Fermi_level_at_mid_gap": {"HSE06": "0", "screened hybrid": "0", "r²SCAN+rVV10": "0", "rev-vdW-DF2": "0"}, "charges_stable_within_the_gap": {"HSE06": [1, 0, -1], "screened hybrid": [1, 0, -1]}, "charge_transition_levels": [{"transition": "(+1/0)", "from_the_vacuum_eV": {"HSE06": -5.32, "screened hybrid": -5.31, "r²SCAN+rVV10": -5.31, "rev-vdW-DF2": -5.24, "r²SCAN+rVV10 with spin–orbit coupling": -5.27}, "above_the_valence_band_eV": {"HSE06": 0.27, "screened hybrid": 0.53, "r²SCAN+rVV10": 0.09, "rev-vdW-DF2": 0.18, "r²SCAN+rVV10 with spin–orbit coupling": -0.01}, "below_the_conduction_band_eV": {"HSE06": 1.21, "screened hybrid": 1.42, "r²SCAN+rVV10": 1.02, "rev-vdW-DF2": 0.91, "r²SCAN+rVV10 with spin–orbit coupling": 0.97}}, {"transition": "(0/-1)", "from_the_vacuum_eV": {"HSE06": -4.19, "screened hybrid": -4.2, "r²SCAN+rVV10": -4.21, "rev-vdW-DF2": -4.16, "r²SCAN+rVV10 with spin–orbit coupling": -4.18}, "above_the_valence_band_eV": {"HSE06": 1.4, "screened hybrid": 1.65, "r²SCAN+rVV10": 1.2, "rev-vdW-DF2": 1.26, "r²SCAN+rVV10 with spin–orbit coupling": 1.08}, "below_the_conduction_band_eV": {"HSE06": 0.09, "screened hybrid": 0.31, "r²SCAN+rVV10": -0.08, "rev-vdW-DF2": -0.17, "r²SCAN+rVV10 with spin–orbit coupling": -0.12}}], "agreement_of_the_methods": "HSE06, r²SCAN+rVV10 and rev-vdW-DF2 agree on the sign of the formation energy from the elements, and span 0.10 eV, or 3% of the largest. HSE06, screened hybrid, r²SCAN+rVV10 and rev-vdW-DF2 agree on its charge at mid-gap. From the vacuum, the 4 functionals' (+1/0) levels span 0.08 eV, or 5% of HSE06's gap. From the vacuum, the 4 functionals' (0/-1) levels span 0.05 eV, or 3% of HSE06's gap.", "states": [{"charge": 1, "method": "HSE06", "net_spin_μB": 0, "structure": "One H lies 0.72 Å inwards from a site of Se, with 3 W at 2.09 Å.", "Bader_charges_e": ["H -0.46"], "one_electron_levels_in_the_gap_eV": {"HSE06": ["1.13 (×2): empty, 64% on W, 26% on Se, 10% on H"], "r²SCAN+rVV10 with spin–orbit coupling": ["0.53 (×2): empty", "0.63 (×2): empty"]}, "charge_correction_eV": 0.68, "nearest_atoms": ["H 0.00 0.00 0.85", "W 0.00 -1.88 -0.07", "W 1.63 0.94 -0.07", "W -1.64 0.94 -0.07", "Se 0.00 0.00 -1.76", "Se 1.66 -2.89 1.58", "Se 3.33 0.00 1.58", "Se 1.67 2.89 1.58", "Se -1.67 -2.89 1.58", "Se -1.67 2.89 1.58", "Se -3.34 0.00 1.58"]}, {"charge": 0, "method": "HSE06", "net_spin_μB": 1, "structure": "One H lies 0.62 Å inwards and 0.66 Å sideways from a site of Se, with 2 W at 1.92 Å. From it, that site's other neighbours are 1 W at 2.93 Å.", "largest_moments_μB": ["W 0.83"], "Bader_charges_e": ["H -0.43"], "one_electron_levels_in_the_gap_eV": {"HSE06": ["0.12: up, filled, 67% on W, 28% on Se, 5% on H", "1.38: up, empty, 76% on W, 19% on Se, 5% on H"], "r²SCAN+rVV10 with spin–orbit coupling": ["0.12: filled", "0.85 (×2): empty"]}, "nearest_atoms": ["H 0.00 0.00 0.96", "W 1.11 1.19 -0.05", "W -0.48 -1.56 -0.05", "W -2.35 1.35 -0.16", "Se -0.60 0.35 -1.70", "Se 2.82 0.29 1.60", "Se 1.15 -2.59 1.60", "Se 1.09 3.18 1.58", "Se -2.21 -2.54 1.58", "Se -2.28 3.23 1.55", "Se -3.94 0.36 1.55", "W 2.84 -1.64 -0.05", "Se 1.13 -2.63 -1.66", "Se 2.84 0.33 -1.66"]}, {"charge": -1, "method": "HSE06", "net_spin_μB": 2, "structure": "One H lies 0.71 Å inwards and 0.59 Å sideways from a site of Se, with 2 W at 1.94 Å. From it, that site's other neighbours are 1 W at 2.82 Å.", "largest_moments_μB": ["W 0.87", "W 0.57", "W 0.57", "W -0.13", "W -0.08", "W -0.08"], "Bader_charges_e": ["H -0.41"], "one_electron_levels_in_the_gap_eV": {"HSE06": ["0.31: up, filled, 67% on W, 27% on Se, 5% on H", "0.72: up, filled, 66% on W, 24% on Se, 9% on H", "0.10: down, filled, 64% on W, 35% on Se"], "r²SCAN+rVV10 with spin–orbit coupling": ["0.29: filled", "0.67: filled"]}, "charge_correction_eV": 0.69, "nearest_atoms": ["H 0.00 0.00 0.86", "W 0.47 -1.63 -0.09", "W -1.18 1.22 -0.09", "Se 0.54 0.31 -1.72", "W 2.28 1.32 -0.15", "Se -2.86 0.28 1.58", "Se -1.19 -2.61 1.58", "Se 2.16 -2.58 1.57", "Se -1.15 3.16 1.57", "Se 2.22 3.20 1.56", "Se 3.88 0.32 1.56", "W -2.92 -1.69 -0.04", "Se -2.92 0.27 -1.67", "Se -1.22 -2.67 -1.67"], "next_states_found": [{"higher_by_eV": {"HSE06": 0.06}, "net_spin_μB": 0, "structure": "One H lies 0.70 Å inwards and 0.65 Å sideways from a site of Se, with 2 W at 1.93 and 1.95 Å. From it, that site's other neighbours are 1 W at 2.89 Å. Its moments are opposed (a broken-symmetry state), so this isn't a true gap between multiplets."}, {"higher_by_eV": {"HSE06": 0.16}, "net_spin_μB": 0, "structure": "One H lies 0.63 Å inwards and 0.66 Å sideways from a site of Se, with 2 W at 1.78 and 2.23 Å. From it, that site's other neighbours are 1 W at 2.72 Å. Of the host's atoms, these have drawn together: W–W from 3.42 to 3.04 Å."}]}], "run_times": ["r²SCAN+rVV10 single point in our DFT code (48 atoms): 34 s on 4 vCPUs (Intel Xeon).", "r²SCAN+rVV10 rough relaxations of the search, up to eight in turn, in our DFT code, 23 runs (48 atoms): 54 to 2,042 s each on 4 vCPUs (AMD EPYC 9755).", "relaxations with a learned potential, and not DFT (48 atoms): 5 s on one shared H100.", "r²SCAN+rVV10 single point in our DFT code, 5 runs (108 atoms): 96 to 249 s each on 16 vCPUs (AMD EPYC 9755, Intel Xeon).", "r²SCAN+rVV10 relaxation in our DFT code, 11 runs (108 atoms): 131 to 1,890 s each on 16 vCPUs (AMD EPYC 9755, Intel Xeon 6975P-C).", "HSE06 single point in our DFT code (108 atoms): 774 s on 16 vCPUs (Intel Xeon).", "HSE06 relaxation in our DFT code, 8 runs (108 atoms): 13 to 60 s each on one H100.", "HSE06 search for a lower electronic state in our DFT code, 3 runs (108 atoms): 63 to 77 s each on one H100.", "r²SCAN+rVV10 search for a lower electronic state in our DFT code, 4 runs (108 atoms): 606 to 1,556 s each on 16 vCPUs (AMD EPYC 9755).", "screened hybrid single point in our DFT code (108 atoms): 39 s on one H100.", "screened hybrid single point with a search for a lower electronic state in our DFT code, 3 runs (108 atoms): 72 to 156 s each on one H100.", "rev-vdW-DF2 single point in our DFT code (108 atoms): 129 s on 16 vCPUs (Intel Xeon).", "rev-vdW-DF2 relaxation with a search for a lower electronic state in our DFT code, 3 runs (108 atoms): 178 to 497 s each on 16 vCPUs (AMD EPYC 9755).", "r²SCAN+rVV10 spin–orbit single point in our DFT code (108 atoms): 14 s on one H100.", "r²SCAN+rVV10 spin–orbit single point with a search for a lower electronic state in our DFT code, 3 runs (108 atoms): 26 to 72 s each on one H100."]}